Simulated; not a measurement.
{"formula": "Nb2P4O15", "space_group": "P2_1", "property": "Seebeck coefficient against doping and temperature", "of": {"carriers": "holes"}, "method": {"name": "Boltzmann equation at a constant relaxation time, on r²SCAN's bands with spin–orbit coupling", "program": "The DFT code and BoltzTraP2 26.3.1", "known_error": "In our only tests with gaps over 1 eV in r²SCAN, on three oxides and TiCoSb, whose gaps reach 2.2 eV, it fell short of all 14 measured coefficients, typically by a third. Our checks add no k-points between the lines that a note describes, so a value can occasionally be off by several times what they show, above all where many bands cross near an edge, as in a supercell."}, "notes": ["Each mass is that of one parabolic band with as many holes and the same conductivity or Seebeck coefficient.", "The values without an axis are for grains of all orientations side by side. In so low a symmetry the axes are the conductivity's principal ones, which are found anew at each doping and temperature.", "While one sign of carrier conducts, the coefficient depends on how the relaxation time changes with energy, and not on its length. The second set of values has scattering in proportion to the density of states, which in doped crystals missed measurements by more, nearly always falling short, and sometimes had the wrong sign.", "Doping only moves the Fermi level in the static crystal's bands, which is crude at 10²¹ per cm³. Phonon drag and polarons are left out, and whether the crystal can be so doped or so heated isn't calculated.", "The remaining notes are on the crystal's structure and ground state.", "In a wide-gap oxide of Ti, V, Nb, Ta, Mo or W, the gap in r²SCAN is typically 0 to 15% below the measured edge of absorption, by our tests."], "caution": "Some of these results are doubtful; see the notes after them.", "values": {"net_doping_per_cm3": [1e+18, 1e+19, 1e+20, 1e+21], "seebeck_coefficient_microvolt_per_K": {"300 K": [749, 551, 352, 148], "600 K": [803, 604, 406, 208], "900 K": [852, 653, 455, 260]}, "seebeck_coefficient_with_scattering_by_density_of_states_microvolt_per_K": {"300 K": [722, 524, 326, 129], "600 K": [797, 598, 400, 206], "900 K": [850, 652, 454, 260]}, "seebeck_coefficient_by_axis_microvolt_per_K": {"best conducting": {"300 K": [741, 542, 343, 138], "600 K": [794, 596, 397, 199], "900 K": [845, 647, 449, 254]}, "second": {"300 K": [744, 545, 347, 144], "600 K": [801, 602, 404, 206], "900 K": [847, 648, 450, 254]}, "third": {"300 K": [785, 586, 387, 179], "600 K": [824, 626, 428, 228], "900 K": [871, 673, 474, 278]}}, "conductivity_over_relaxation_time_1e18_per_ohm_m_s": {"300 K": [0.0009, 0.0089, 0.088, 0.74], "600 K": [0.00048, 0.0048, 0.048, 0.43], "900 K": [0.00036, 0.0036, 0.036, 0.34]}, "conductivity_over_relaxation_time_by_axis_1e18_per_ohm_m_s": {"best conducting": {"300 K": [0.0013, 0.013, 0.12, 1.0], "600 K": [0.00064, 0.0064, 0.063, 0.56], "900 K": [0.00046, 0.0046, 0.045, 0.42]}, "second": {"300 K": [0.00098, 0.0098, 0.096, 0.79], "600 K": [0.00052, 0.0052, 0.051, 0.46], "900 K": [0.00038, 0.0038, 0.038, 0.35]}, "third": {"300 K": [0.00044, 0.0044, 0.044, 0.41], "600 K": [0.0003, 0.003, 0.03, 0.28], "900 K": [0.00025, 0.0024, 0.024, 0.23]}}, "fermi_level_below_the_valence_band_top_eV": {"300 K": [-0.19, -0.13, -0.07, 0.0], "600 K": [-0.42, -0.3, -0.18, -0.05], "900 K": [-0.66, -0.48, -0.3, -0.11]}, "conductivity_mass_in_electron_masses": {"300 K": [31, 32, 32, 38], "600 K": [58, 58, 59, 66], "900 K": [78, 78, 79, 84]}, "seebeck_mass_in_electron_masses": {"300 K": [7.2, 7.2, 7.1, 6.0], "600 K": [5.5, 5.5, 5.5, 5.1], "900 K": [5.3, 5.3, 5.3, 5.3]}, "highest_power_factor_over_relaxation_time_1e10_W_per_m_K2_s": {"300 K": 1.8, "600 K": 1.9, "900 K": 2.3}, "doping_at_that_power_factor_per_cm3": {"300 K": 5e+20, "600 K": 1e+21, "900 K": 1e+21}, "seebeck_coefficient_at_that_power_factor_microvolt_per_K": {"300 K": 204, "600 K": 208, "900 K": 260}, "gap_of_these_bands_eV": 4.11}, "structure": {"cell": {"a": 8.435, "b": 6.649, "c": 10.951, "beta": 105.79}, "sites": [["Nb", "2a", 0.1961, 0, 0.4017], ["Nb", "2a", 0.2158, 0.9766, 0.8975], ["P", "2a", 0.1732, 0.6731, 0.1432], ["P", "2a", 0.1901, 0.2971, 0.6577], ["P", "2a", 0.413, 0.6149, 0.6113], ["P", "2a", 0.4163, 0.3512, 0.1456], ["O", "2a", 0.0153, 0.5566, 0.094], ["O", "2a", 0.0355, 0.4152, 0.5983], ["O", "2a", 0.1606, 0.2149, 0.3159], ["O", "2a", 0.1707, 0.809, 0.7769], ["O", "2a", 0.1735, 0.809, 0.2534], ["O", "2a", 0.1993, 0.2271, 0.7909], ["O", "2a", 0.2193, 0.1273, 0.5739], ["O", "2a", 0.2218, 0.7826, 0.0376], ["O", "2a", 0.2815, 0.7108, 0.5113], ["O", "2a", 0.3089, 0.1986, 0.0661], ["O", "2a", 0.319, 0.5193, 0.1975], ["O", "2a", 0.3451, 0.4425, 0.6823], ["O", "2a", 0.4463, 0.0215, 0.4294], ["O", "2a", 0.464, 0.957, 0.9143], ["O", "2a", 0.4818, 0.7692, 0.7213]], "relaxed_in": "r²SCAN", "starting_structure": "a calculated one from the Materials Project"}, "ground_state": {"method": "r²SCAN", "program": "dft", "energy_above_hull_meV_per_atom": 15, "magnetic_order": "none"}, "notes_on_the_results": {"notes": ["The holes are so heavy that they may hop rather than move in bands, which the calculation assumes.", "The bands have a gap of 4.11 eV, against a gap of 4.12 eV without spin–orbit coupling.", "Within 0.3 eV of their top, the valence bands have maxima at Γ (one valley), at the zone-boundary point k = (0.5, 0.5, 0) (one valley, 0.02 eV lower), at a point near k = (0.29, 0, −0.19) (one valley, 0.13 eV lower), at the zone-boundary point k = (0.5, 0.5, 0) (one valley, 0.16 eV lower) and further off at other points. Here k is in the reciprocal axes of the conventional cell. Valleys with a barrier of under 15 meV between them count as one. Where two bands cross, the interpolation can make the crossing look like a valley.", "The sums count the calculated bands' states within 1.2 eV of the band edges, with BoltzTraP2's limit on the Fermi function's argument (fd._FD_XMAX) set to 60. For the second set, our script finds the mean squared velocity at each energy in bins of 0.005 meV, on up to eight randomly shifted k-meshes.", "BoltzTraP2 interpolated the bands from 146 k-points that symmetry leaves distinct, and misses further points near the edges by about 2 meV. The crystal's lattice planes lie up to 10.5 Å apart, so each k-point near a band edge was put on a line of 12 across the zone, at right angles to those planes. As a check, the sums were repeated with lines of half as many, and with a Fourier series that is smoother from one line to the next, each time with other random shifts. That changes the given tables of Seebeck coefficients and conductivities by 5% or less, with a coefficient's size taken as at least 86 μV/K and at most 500.", "The highest power factor is sought among the dopings of 10¹⁷ to 10²¹ per cm³ that give the coefficient the carriers' own sign, and leave the Fermi level within 0.5 eV of the gap. At 600 and 900 K it is still rising at one of those limits.", "The remaining notes are on the crystal's structure and ground state.", "The crystal's relaxation began in space group P1 with 42 atoms in the primitive cell, and ended within 0.03 Å of the higher symmetry of space group P2_1."]}, "run_times": {"this_property": ["r²SCAN+SOC single point with band energies, 2 runs (42 atoms, 18 k-points): 59 s (bands at 28 k-points) and 3.1 min (bands at 37 k-points) on 16 vCPUs.", "r²SCAN+SOC single point with band energies (42 atoms, 18 k-points, bands at 115 k-points): 3.1 min on 16 vCPUs (Intel Xeon).", "BoltzTraP2, band interpolation and Boltzmann transport, 3 runs (42 atoms, 60 bands): from 46 s (74 irreducible k-points) to 51 s (146 irreducible k-points) on 4 vCPUs (AMD EPYC), summing to 2.4 min.", "BoltzTraP2, band interpolation and search for valleys (42 atoms, 60 bands, 37 irreducible k-points): 2 s on 4 vCPUs (AMD EPYC).", "Together these used 2.1 vCPU-hours."]}}